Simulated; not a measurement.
{"formula": "Ag3TaO4", "space_group": "C2/c", "property": "band gap", "method": {"name": "HSE06, without phonons or spin–orbit coupling, but for the values that name the coupling", "program": "dft", "known_error": "In our tests on nine compounds of Cu with an early transition metal, HSE06 was usually too wide, by 0.3 eV on average, and in two such oxides of Ag it was within 0.25."}, "notes": ["HSE06's band edges were sought on its k-mesh, at points where the ground state's bands lie at or near their edges, and where its own levels pointed to a narrower gap. So a place that symmetry doesn't fix is usually taken from those bands, and is only rough.", "The change that spin–orbit coupling makes to the gap is from HSE06 made self-consistent with it.", "Coordinates of k are in the reciprocal axes of the conventional cell."], "values": {"band_gap_eV": 1.94, "gap_type": "indirect", "valence_top_at": "near k = (1, 0.14, 0)", "conduction_bottom_at": "Γ", "least_direct_gap_eV": 2.46, "least_direct_gap_at": "Γ", "band_gap_with_spin_orbit_eV": 1.93, "least_direct_gap_with_spin_orbit_eV": 2.44}, "structure": {"cell": {"a": 10.091, "b": 5.103, "c": 10.666, "beta": 115.65}, "sites": [["Ag", "4a", 0, 0, 0], ["Ag", "8f", 0.2304, 0.4526, 0.0875], ["Ta", "4e", 0, 0.5198, 0.25], ["O", "8f", 0.0866, 0.3093, 0.4085], ["O", "8f", 0.1389, 0.2704, 0.7289]], "relaxed_in": "r²SCAN", "starting_structure": "a calculated one from the Open Quantum Materials Database"}, "ground_state": {"method": "r²SCAN", "program": "dft", "energy_above_hull_meV_per_atom": 88, "band_gap_eV": 1.1, "band_gap_with_spin_orbit_eV": 1.09, "magnetic_order": "none"}, "run_times": {"this_property": ["HSE06 single point with band energies, 2 runs (16 atoms): 16 s (25 k-points, bands at 2 k-points) and 34 s (64 k-points, bands at 4 k-points) on 16 vCPUs (AMD EPYC).", "HSE06+SOC single point with band energies (16 atoms, 25 k-points, bands at 2 k-points): 78 s on 32 vCPUs (AMD EPYC).", "Together these used 55 vCPU-minutes."]}}